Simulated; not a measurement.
{"formula": "MgBe2Te3", "space_group": "Cc", "property": "doping limits", "method": {"name": "r²SCAN+rVV10 supercells of the charged native defects, at one k-point, corrected for their size, and set against HSE06's band edges", "program": "VASP 6.6.1, with our DFT code for the band edges and the permittivity, and pydefect 0.10.1 for the correction", "known_error": "Where two crystals' limits differed by 0.75 eV or more, the one with the lower value had reached the higher measured carrier density in 26 of 26 p-type pairs, mostly against three oxides, and 36 of 47 n-type ones, and in wide gaps the limits can be too hopeful by 0.7 eV or more."}, "notes": ["The limits are from vacancies of Mg, Be and Te; interstitial Mg, Be and Te; the antisites Te on Mg, Te on Be, Mg on Te and Be on Te. Net charges are in brackets, with any spin. With its electrons paired, each is taken at its usual charges, or, if it has none, at growing charges of both signs, up to one that is too great for it, and beyond 4 only as far as its ions' full charges lead. Unpaired electrons are tried where one of those states has a level for them. A listed state needn't be the defect's stable one anywhere in the gap, and at a high charge may include carriers that the host traps beside it. The supercell has 48 atoms, and its images lie 11.0 Å apart. There, at one mean-value k-point, away from Γ, VASP relaxed 89 defect structures with PBEsol, and then, with r²SCAN+rVV10, each defect's best at each charge that it held. A relaxation stops, often at its first step in the second functional, once it is predicted to gain under 4 meV more in the first or 8 meV in the second, and that gain is counted. One that runs out of steps may have up to 50 meV left. The size correction (after Kumagai and Oba) uses a static permittivity of 8.2 to 8.3 by axis.", "A limit is the Fermi level at which the first of these native defects costs nothing, and says nothing of whether a dopant dissolves or is shallow.", "The remaining notes are on the crystal's structure and ground state.", "The gap in r²SCAN+rVV10 is typically 20 to 30% too narrow, by our tests.", "With spin–orbit coupling a gap in r²SCAN+rVV10 is usually too narrow, so it needn't be nearer the real one than the gap without."], "caution": "Some of these results are doubtful; see the notes after them.", "structure": {"cell": {"a": 7.219, "b": 12.614, "c": 7.152, "beta": 108.58}, "sites": [["Mg", "4a", 0, 0.0862, 0], ["Be", "4a", 0.0011, 0.4165, 0.9937], ["Be", "4a", 0.497, 0.2427, 0.9929], ["Te", "4a", 0.3554, 0.3986, 0.0976], ["Te", "4a", 0.3602, 0.233, 0.6262], ["Te", "4a", 0.4034, 0.08, 0.1295]], "relaxed_in": "r²SCAN+rVV10", "starting_structure": "a calculated one from the Alexandria database"}, "values": {"host_band_gap_eV": 2.76, "p_type_limit_above_valence_band_eV": -0.39, "n_type_limit_below_conduction_band_eV": 0.66, "growth_for_these_limits": "the best for each doping"}, "ground_state": {"method": "r²SCAN+rVV10", "program": "our DFT code", "energy_above_hull_meV_per_atom": 45, "magnetic_order": "none"}, "notes_on_the_results": {"notes": ["Aligned by the mean electrostatic potential, HSE06's valence-band top lies 0.28 eV below r²SCAN+rVV10's, and its conduction-band bottom 0.11 eV above r²SCAN+rVV10's, whose gap is 2.37 eV with the supercell's settings. These values leave out spin–orbit coupling, which narrows the ground state's gap by 0.26 eV. The chemical potentials are bounded by the crystal's competing phases, calculated in our DFT code with r²SCAN+rVV10 at 0 K. Any lower form of its own formula is ignored. These energies put the crystal 45 meV per atom above its competing phases of other formulas, so it is taken as level with them, which narrows the chemical potentials' range or fixes them.", "p-type limit: −0.39 eV, counted from the valence-band top into the gap, and so inside the band. Only with the Fermi level there would interstitial Mg (2+) cost nothing. This is with chemical potentials, counted from the elements at 0 K, of −1.97 eV for Mg, −0.83 eV for Be and −0.09 eV for Te, in equilibrium with solid BeTe from the Materials Project, solid MgTe from the Materials Project and solid MgTe₂ from the Materials Project.", "In that growth, with the Fermi level at the valence-band top, the formation energies, in the order in which the donors would pin it, are 0.77 eV for interstitial Mg (2+), 0.95 eV for Te on Mg (2+), 1.11 eV for interstitial Be (2+), 1.18 eV for Te on Be (2+), 2.13 eV for Te on Be (3+, spin 1/2), 1.57 eV for the Te vacancy (2+), 3.29 eV for Te on Be (4+), 4.14 eV for Mg on Te (4+), 4.34 eV for Be on Te (4+), 1.15 eV for Te on Mg (+, spin 1/2), 4.21 eV for Mg on Te (3+, spin 1/2), 1.42 eV for Te on Be (+, spin 1/2), 4.50 eV for Be on Te (3+, spin 1/2), 3.72 eV for Mg on Te (2+), 4.34 eV for Be on Te (2+), 2.77 eV for interstitial Mg (+, spin 1/2), 2.79 eV for the Te vacancy (+, spin 1/2), 2.87 eV for interstitial Be (+, spin 1/2), 4.87 eV for Mg on Te (+, spin 1/2) and 5.02 eV for Be on Te (+, spin 1/2). Where a defect costs more at a greater charge, by these energies it never takes that charge with the Fermi level in the gap. For a lower form of Be on Te (4+) there is only a rough estimate from PBEsol, by which it would pin the Fermi level later. Interstitial Mg (2+) has 3 Be at 2.68 to 2.71 Å, 6 Te at 2.88 to 3.01 Å and 1 Mg at 2.89 Å.", "n-type limit: 0.66 eV, counted from the conduction-band bottom into the gap. With the Fermi level there, the Be vacancy (2−) costs nothing. This is with chemical potentials, counted from the elements at 0 K, of −1.14 eV for Mg, 0.00 eV for Be and −0.92 eV for Te, in equilibrium with elemental Be, solid BeTe from the Materials Project and solid MgTe from the Materials Project.", "In that growth, with the Fermi level at the conduction-band bottom, the formation energies, in the order in which the acceptors would pin it, are −1.31 eV for the Be vacancy (2−), −1.25 eV for the Mg vacancy (2−), 0.65 eV for the Mg vacancy (−, spin 1/2), 0.67 eV for the Be vacancy (−, spin 1/2), 3.10 eV for Be on Te (3−, spin 1/2), 4.15 eV for Be on Te (4−), 2.45 eV for the Te vacancy (2−), 2.51 eV for interstitial Te (2−), 5.71 eV for Mg on Te (4−), 4.59 eV for Mg on Te (3−, spin 1/2), 3.09 eV for Be on Te (2−), 4.45 eV for Mg on Te (2−), 2.34 eV for the Te vacancy (−, spin 1/2), 3.21 eV for interstitial Te (−, spin 1/2), 3.21 eV for Be on Te (−, spin 1/2) and 4.21 eV for Mg on Te (−, spin 1/2). Where a defect costs more at a greater charge, by these energies it never takes that charge with the Fermi level in the gap. Around the Be vacancy (2−), its 4 nearest Te (at first 2.44 to 2.51 Å away) move by up to 0.1 Å outwards and 0.2 Å inwards.", "HSE06 often falls short in a gap this wide. DD-RSH-CAM, a hybrid whose exact exchange follows the crystal's screening in r²SCAN, puts the band edges 3.1 eV apart, by our DFT code and without spin–orbit coupling. With its edges in place of HSE06's, the same defects would give an n-type limit of 0.86 eV. In our tests on four oxides and nitrides, published n-type limits lay within about 0.2 eV of DD-RSH-CAM's, and three p-type ones between the two hybrids'.", "Te on Mg (4+) and Te on Mg (3+) are left out, since each doesn't hold that charge here, and takes electrons from the valence band or from distant atoms. Whether a defect holds a charge was tested only in PBEsol or r²SCAN, so a state that is left out might be held with the Fermi level between r²SCAN's band edge and HSE06's. The p-type limit lies beyond r²SCAN's own band edge, so such a state could pin the Fermi level sooner. A hole or an electron in a wide orbital that is made of a band's own states is taken to move with that band's edge from r²SCAN to HSE06. The formation energies above include that change, which is 0.56 eV for Te on Be (4+), 0.28 eV for Te on Be (3+, spin 1/2), 0.28 eV for the Mg vacancy (−, spin 1/2) and 0.28 eV for the Be vacancy (−, spin 1/2)."]}, "run_times": {"this_property": ["Our DFT code, r²SCAN single point, 2 runs (12 atoms): 15 s (36 k-points) and 30 s (135 k-points) on 4 vCPUs (AMD EPYC).", "Our DFT code, r²SCAN single point with band energies (12 atoms, 36 k-points, bands at 79 k-points): 15 s on 16 vCPUs (AMD EPYC).", "Our DFT code, r²SCAN single point with band energies, 2 runs (12 atoms, 36 k-points): 17 s (bands at 8 k-points) and 21 s (bands at 20 k-points) on 4 vCPUs (AMD EPYC).", "Our DFT code, HSE06 single point with band energies (12 atoms, 36 k-points, bands at 1 k-point): 4.2 min on 16 vCPUs (Intel Xeon).", "Our DFT code, r²SCAN single point with band energies (12 atoms, 4×4×4 k-mesh, bands at 4 k-points): 16 s on 4 vCPUs (Intel Xeon 6975P-C).", "Our DFT code, r²SCAN DFPT Γ-point phonons, permittivity and Born charges with their ground state (12 atoms, 60 k-points, further k-points of its own for the field's response): 6.7 min on 4 vCPUs (Intel Xeon Platinum 8488C).", "pydefect, finite-size charge corrections, 125 runs: 2 to 3 s each on 4 vCPUs (AMD EPYC), summing to 4.6 min.", "Our DFT code, r²SCAN DFPT permittivity and Born charges with their ground state (12 atoms, 60 k-points, further k-points of its own for the field's response): 4 s on one H100 GPU.", "Our DFT code, RPA@r²SCAN dielectric matrix at one q-point with its ground state (12 atoms, 3 k-points, 1,287 empty bands, 150 eV screening cutoff): 50 s on 16 vCPUs (AMD EPYC).", "Our DFT code, DD-RSH-CAM single point (12 atoms, 36 k-points): 71 s on 16 vCPUs (AMD EPYC).", "Our DFT code, DD-RSH-CAM's screened stand-in single point with band energies (12 atoms, 36 k-points, bands at 1 k-point): 2.0 min on 16 vCPUs (Intel Xeon).", "Its runs, timed or not, include those on the perfect crystal, and any on an element, but not those behind its hull of competing phases."]}}